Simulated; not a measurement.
{"formula": "Tl2GeTe3O12", "space_group": "R-3m", "property": "refractive index and optical absorption", "method": {"name": "r²SCAN by independent particles, moved to HSE06's gap, without excitons, local fields, phonons or spin–orbit coupling", "program": "dft", "known_error": "In our tests on 54 crystals with direct gaps over 1.2 eV, it missed the refractive index measured below the gap by 3% on average, while Abbe numbers were about a quarter too high, and absorption near the edge was often only half the measured."}, "notes": ["If p, d or f levels of Tl and Te form a band edge, spin–orbit coupling mixes them, which can brighten a weak or forbidden transition, though not one that parity forbids, and can shrink the spread between polarisations.", "The onsets share the error of HSE06's gap. In our tests on 150 semiconductors to which it gave 1 to 4 eV, HSE06 missed the measured gap by 0.3 eV on average, and was up to about 1 eV too narrow in ionic ones.", "The remaining notes are on the crystal's structure and ground state.", "The gap in r²SCAN is typically 20 to 30% too narrow, by our tests."], "structure": {"cell": {"a": 7.155, "c": 16.916}, "sites": [["Tl", "6c", 0, 0, 0.3659], ["Ge", "3a", 0, 0, 0], ["Te", "9d", 0.5, 0, 0.5], ["O", "18h", 0.1285, 0.8715, 0.9406], ["O", "18h", 0.131, 0.869, 0.1947]], "relaxed_in": "r²SCAN", "starting_structure": "a guess, made by putting other elements into another crystal's structure, and relaxing or resizing it with learned potentials"}, "values": {"refractive_index_at_long_wavelengths": 1.98, "electronic_permittivity": 3.92, "refractive_index_at_589_nm": 2.03, "refractive_index_at_589_nm_by_polarisation": {"across c": 2.01, "along c": 2.06}, "birefringence_at_long_wavelengths": 0.049, "birefringence_at_589_nm": 0.054, "abbe_number": 28, "onset_of_direct_absorption_at_1_per_μm_eV": 3.77, "onset_above_band_gap_eV": 1.08, "onset_of_direct_absorption_at_10_per_μm_eV": 4.44, "direct_absorption_at_589_nm_per_μm": 0, "efficiency_of_an_ideal_solar_cell_0.5_μm_thick_by_direct_absorption_percent": 0.4}, "ground_state": {"method": "r²SCAN", "program": "dft", "energy_above_hull_meV_per_atom": 0, "magnetic_order": "none"}, "notes_on_the_results": {"notes": ["Every transition is moved up by 1.06 eV, which makes the least direct gap 3.11 eV, as in HSE06. The band gap in HSE06 is 2.69 eV, and without phonons nothing is absorbed between the two.", "The transition across r²SCAN's least direct gap, at Γ, is forbidden or nearly so: its Kane energy 2|p|²/m is under 0.01 eV. The first transition at that point whose mean Kane energy is 1 eV or more lies 0.78 eV higher.", "Direct absorption that is under 1 per μm, but can still matter in a thick piece, begins at the least direct gap of 3.11 eV.", "Some polarisation reaches 1 per μm at 3.75 eV, and at 3.90 eV all of them do, a spread of 0.15 eV. By axis, it is first reached at 3.75 eV across c and 3.90 eV along c.", "Up to 10 eV, the mean ε₂, smoothed by 0.1 eV, has peaks of 1.5 at 4.9 eV, 4.4 at 7.7 eV and 5.4 at 8.8 eV.", "Sunlight (AM1.5G) offers 4.1 mA/cm² above the band gap of 2.69 eV, of which a film 500 nm thick on a mirror, with no reflection at its front, absorbs 0.2 by direct transitions. With only the radiative loss of a perfect absorber with that gap, a film's efficiency would be 0.4%. With so indirect a gap a real film also absorbs with a phonon's help, as silicon does, and could be far more efficient."]}, "run_times": {"this_property": ["HSE06 single point with band energies (18 atoms, 50 k-points, bands at 3 k-points): 26 s on 16 vCPUs (AMD EPYC).", "r²SCAN single point with independent-particle optics (18 atoms, 4×4×4 k-mesh, 134 bands, k·p interpolation between the k-points): 31 s on 4 vCPUs (AMD EPYC).", "r²SCAN single point with independent-particle optics (18 atoms, 4×4×4 k-mesh, 1 k-point for the optics, 26 empty bands): 12 s on 4 vCPUs (AMD EPYC).", "Together these used 9.8 vCPU-minutes."]}}